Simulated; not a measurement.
{"formula": "TlCuSb2S4", "space_group": "Cmcm", "property": "Bader charges", "method": {"name": "r²SCAN, with Bader's analysis of the density", "program": "our DFT code", "known_error": "In our tests on over 100 crystals, our DFT code's and VASP's mean charges of an element differed by 0.01 e in the median, and by about 0.3 e at most, in perchlorates, where our DFT code's match a calculation with all the electrons."}, "notes": ["A Bader charge is not an oxidation state: in a salt it's usually smaller, and in an alloy it also counts how the atoms share the space.", "Our own script averages the atoms' charges, and gives any maximum of the density on a bond between two like atoms of a non-metal or metalloid to those atoms.", "The values leave out spin–orbit coupling.", "The remaining notes are on the crystal's structure and ground state.", "The ground state's two gaps alone don't show whether spin–orbit coupling has inverted the bands.", "r²SCAN puts Cu's and Ag's filled d levels too high, so such a compound's gap is typically 0.6 to 1.1 eV too narrow, and can close."], "values": {"mean_charges_e": {"Tl": 0.65, "Cu": 0.51, "Sb": 1.27, "S": -0.93}, "mean_basin_volumes_Å3": {"Tl": 29.4, "Cu": 13.1, "Sb": 20.4, "S": 25.9}}, "structure": {"cell": {"a": 3.971, "b": 13.342, "c": 14.11}, "sites": [["Tl", "4c", 0, 0.1025, 0.25], ["Cu", "4c", 0, 0.8377, 0.25], ["Sb", "8f", 0, 0.3654, 0.0584], ["S", "4a", 0, 0, 0], ["S", "4c", 0, 0.4193, 0.25], ["S", "8f", 0, 0.2633, 0.6093]], "relaxed_in": "r²SCAN", "starting_structure": "a calculated one from the Alexandria database"}, "ground_state": {"method": "r²SCAN", "program": "our DFT code", "energy_above_hull_meV_per_atom": 74, "magnetic_order": "none"}, "run_times": {"this_property": ["Our DFT code, r²SCAN single point with Bader charges (16 atoms, 180 k-points): 31 s on 16 vCPUs (Intel Xeon)."]}}